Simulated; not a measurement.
{"formula": "Mg8Ir2Ag", "space_group": "C2/m", "property": "plasma frequency and Fermi velocity", "method": {"name": "r²SCAN", "program": "The DFT code and BoltzTraP2 26.3.1", "known_error": "In our tests on 28 metals, its plasma frequencies missed the measured ones by 13% in the median and were mostly too high, most of all in the magnets Fe and FeSn, at 1.7 and 2.6 times the measured."}, "notes": ["BoltzTraP2 interpolated the bands from 2130 irreducible k-points. The sums over the Fermi surface are at 300 K, without spin–orbit coupling. The plasma frequency is Drude's, unscreened. All electrons are taken to have one mean free path λ, which isn't calculated. Correlations that make electrons heavier are left out."], "structure": {"cell": {"a": 14.552, "b": 4.402, "c": 6.75, "beta": 111.74}, "sites": [["Mg", "4i", 0.1203, 0, 0.4571], ["Mg", "4i", 0.1779, 0, 0.9182], ["Mg", "4i", 0.3333, 0, 0.7635], ["Mg", "4i", 0.4629, 0, 0.2647], ["Ir", "4i", 0.2924, 0, 0.3351], ["Ag", "2a", 0, 0, 0]], "relaxed_in": "r²SCAN", "starting_structure": "a calculated one from the Alexandria database"}, "values": {"plasma_frequency_eV": 4.74, "rms_fermi_velocity_1e5_m_per_s": 6.91, "resistivity_times_mean_free_path_1e-16_ohm_m2": 16.1, "lowest_plasma_frequency_eV": 4.42, "highest_plasma_frequency_eV": 5.05, "resistivity_times_mean_free_path_along_best_axis_1e-16_ohm_m2": 14.1, "resistivity_times_mean_free_path_along_worst_axis_1e-16_ohm_m2": 17.8}, "ground_state": {"method": "r²SCAN", "program": "dft", "energy_above_hull_meV_per_atom": 44, "magnetic_order": "none"}, "notes_on_the_results": {"notes": ["The plasma frequency is 5.05 eV along b, 4.73 at 8° from the normal to the ab plane and 4.42 at 8° from a, with a root mean square of 4.74. On their own k-mesh, these sums have 0.33 states per eV and atom at the Fermi level.", "The resistivity times λ is 14.1 × 10⁻¹⁶ Ω m² along b, 16.8 at 18° from the normal to the ab plane and 17.8 at 18° from a, with a harmonic mean of 16.1."]}, "run_times": {"this_property": ["r²SCAN single point with band energies, 8 runs (11 atoms, 243 k-points): from 7 s (bands at 121 k-points) to 28 s (bands at 1,065 k-points) on 16 vCPUs, summing to 2.0 min.", "BoltzTraP2, band interpolation and Boltzmann transport, 4 runs (11 atoms): from 6 s (6 bands, 282 irreducible k-points) to 21 s (6 bands, 2,130 irreducible k-points) on 4 vCPUs (Intel Xeon), summing to 41 s.", "Together these used 35 vCPU-minutes."]}}